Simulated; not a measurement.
{"formula": "Sn2Sb2Te5", "space_group": "P-3m1", "property": "Seebeck coefficient against doping and temperature", "of": {"carriers": "holes"}, "method": {"name": "Boltzmann equation at a constant relaxation time, on HSE06's bands with spin–orbit coupling, as our own script fitted them to its levels and r²SCAN's", "program": "The DFT code and BoltzTraP2 26.3.1", "known_error": "In our tests on five undoped semimetals at 300 K, it had the wrong sign in two, and missed the measured coefficients by 8 to 79 μV/K, while it gave another, Fe₂VAl, a false gap of about 1 eV. In later tests with the DFT code on ScAs and WSi₂, whose bands overlap by over 1 eV, it had the right signs, and missed their small coefficients by up to 7 μV/K. In our tests on 16 doped crystals with gaps under 1 eV in r²SCAN, it missed 66 measured coefficients by 20 μV/K in the median, and nine in ten by under 70. Our checks add no k-points between the lines that a note describes, so a value can occasionally be off by several times what they show, above all where many bands cross near an edge, as in a supercell."}, "notes": ["Each mass is that of one parabolic band with as many holes and the same conductivity or Seebeck coefficient. Those are of the holes alone, and count the undoped crystal's own among them.", "The values without an axis are for grains of all orientations side by side.", "While one sign of carrier conducts, the coefficient depends on how the relaxation time changes with energy, and not on its length. The second set of values has scattering in proportion to the density of states, which in doped crystals missed measurements by more, nearly always falling short, and sometimes had the wrong sign.", "The highest power factor is sought among the dopings of 10¹⁷ to 10²¹ per cm³ that give the coefficient the carriers' own sign, and leave the Fermi level within 0.5 eV of the gap.", "Doping only moves the Fermi level in the static crystal's bands, which is crude at 10²¹ per cm³. Phonon drag and polarons are left out, and whether the crystal can be so doped or so heated isn't calculated.", "The remaining notes are on the crystal's structure and ground state.", "Without spin–orbit coupling, a narrow gap in r²SCAN+rVV10 of a compound of Sb, Te, Hg or Tl can be too wide as well as too narrow.", "With spin–orbit coupling a gap in r²SCAN+rVV10 is usually too narrow, so it needn't be nearer the real one than the gap without."], "caution": "Some of these results are doubtful; see the notes after them.", "values": {"net_doping_per_cm3": [1e+18, 1e+19, 1e+20, 1e+21], "seebeck_coefficient_microvolt_per_K": {"300 K": [332, 236, 134, 35], "600 K": [206, 334, 203, 63], "900 K": [134, 204, 242, 89]}, "seebeck_coefficient_with_scattering_by_density_of_states_microvolt_per_K": {"300 K": [159, 32, 38, -12], "600 K": [33, 110, 65, 0], "900 K": [-3, 28, 89, 18]}, "seebeck_coefficient_by_axis_microvolt_per_K": {"a": {"300 K": [325, 227, 126, 33], "600 K": [170, 317, 194, 60], "900 K": [98, 172, 232, 86]}, "c": {"300 K": [378, 287, 164, 42], "600 K": [401, 399, 231, 72], "900 K": [300, 331, 270, null]}}, "conductivity_over_relaxation_time_1e18_per_ohm_m_s": {"300 K": [0.19, 1.6, 15, 91], "600 K": [0.67, 1.5, 13, 84], "900 K": [2.6, 2.9, 11, 74]}, "conductivity_over_relaxation_time_by_axis_1e18_per_ohm_m_s": {"a": {"300 K": [0.25, 2.1, 17, 96], "600 K": [0.85, 1.8, 15, 88], "900 K": [3.2, 3.5, 12, 78]}, "c": {"300 K": [0.075, 0.71, 8.9, 82], "600 K": [0.32, 0.91, 8.8, 74], "900 K": [1.4, 1.8, 8.1, 65]}}, "undoped_seebeck_coefficient_microvolt_per_K": {"300 K": 89, "600 K": 155, "900 K": 125}, "undoped_seebeck_coefficient_with_scattering_by_density_of_states_microvolt_per_K": {"300 K": null, "600 K": 10, "900 K": -7}, "undoped_seebeck_coefficient_by_axis_microvolt_per_K": {"a": {"300 K": 72, "600 K": 116, "900 K": 89}, "c": {"300 K": 236, "600 K": 378, "900 K": 294}}, "undoped_conductivity_over_relaxation_time_1e18_per_ohm_m_s": {"300 K": 0.03, "600 K": 0.63, "900 K": 2.5}, "undoped_conductivity_over_relaxation_time_by_axis_1e18_per_ohm_m_s": {"a": {"300 K": 0.041, "600 K": 0.81, "900 K": 3.1}, "c": {"300 K": 0.0098, "600 K": 0.28, "900 K": 1.3}}, "undoped_carriers_of_each_sign_per_cm3": {"300 K": 8.7e+16, "600 K": 2.8e+18, "900 K": 1.4e+19}, "fermi_level_below_the_valence_band_top_eV": {"300 K": [-0.01, 0.07, 0.16, 0.37], "600 K": [-0.07, -0.01, 0.12, 0.35], "900 K": [-0.1, -0.07, 0.07, 0.32]}, "conductivity_mass_in_electron_masses": {"300 K": [0.15, 0.17, 0.19, 0.31], "600 K": [0.2, 0.21, 0.22, 0.34], "900 K": [0.25, 0.25, 0.27, 0.38]}, "seebeck_mass_in_electron_masses": {"300 K": [0.3, 0.6, 1.1, 1.2], "600 K": [0.88, 0.92, 1.1, 1.1], "900 K": [1.0, 1.0, 1.1, 1.0]}, "highest_power_factor_over_relaxation_time_1e10_W_per_m_K2_s": {"300 K": 26, "600 K": 56, "900 K": 81}, "doping_at_that_power_factor_per_cm3": {"300 K": 1e+20, "600 K": 2e+20, "900 K": 3e+20}, "seebeck_coefficient_at_that_power_factor_microvolt_per_K": {"300 K": 129, "600 K": 154, "900 K": 164}, "gap_of_these_bands_eV": 0.15}, "structure": {"cell": {"a": 4.369, "c": 17.587}, "sites": [["Sn", "2d", "1/3", "2/3", 0.1076], ["Sb", "2c", 0, 0, 0.3246], ["Te", "1a", 0, 0, 0], ["Te", "2d", "1/3", "2/3", 0.4179], ["Te", "2d", "1/3", "2/3", 0.7872]], "relaxed_in": "r²SCAN+rVV10", "starting_structure": "a calculated one, made by putting other elements into a structure from the Materials Project or the Crystallography Open Database and relaxing it with the learned potential PET-OMat"}, "ground_state": {"method": "r²SCAN+rVV10", "program": "dft", "energy_above_hull_meV_per_atom": 2, "magnetic_order": "none"}, "notes_on_the_results": {"notes": ["The bands are r²SCAN's, corrected by a fit to HSE06's own levels at 46 k-points. Near the edges the fit misses a point that is left out of it by about 9 meV, on average.", "The bands have a gap of 0.15 eV, against a gap of 0.03 eV in r²SCAN with spin–orbit coupling. HSE06 was made self-consistent on a thin k-mesh, which can widen a narrow gap by about 0.05 eV.", "The sums count the calculated bands' states within 1.2 eV of the band edges, with BoltzTraP2's limit on the Fermi function's argument (fd._FD_XMAX) set to 60. For the second set, our script finds the mean squared velocity at each energy in bins of 0.005 meV, on up to eight randomly shifted k-meshes.", "BoltzTraP2 interpolated the bands from 1,543 k-points that symmetry leaves distinct, and misses further points near the edges by about 1 meV. The crystal's lattice planes lie up to 17.6 Å apart, so each k-point near a band edge was put on a line of 16 across the zone, at right angles to those planes. As a check, the sums were repeated with lines of half as many, and with a Fourier series that is smoother from one line to the next, and on a coarser mesh of the interpolated bands, each time with other random shifts. That changes the given tables of Seebeck coefficients and conductivities by 4% or less, with a coefficient's size taken as at least 86 μV/K and at most 500. Any that it changes by over 5%, or doesn't give, is null, as is an axis's coefficient wherever its conductivity is. So is any mass or power factor that rests on one, or itself changes by over 10%, or whose best doping isn't settled.", "The undoped crystal's own electrons and holes change the coefficient by 10 μV/K or more up to 10¹⁹ per cm³ at 600 K and up to 10²⁰ at 900 K, and the second set's often at heavier doping and lower temperature too. Those values hang on the gap, and on giving electrons and holes the same relaxation time.", "The undoped values hang on the gap, and the coefficient above all on the assumption that electrons and holes have the same relaxation time. At 900 K the two sets disagree even in its sign, so the bands alone don't settle it. At 300 K they hold only for a perfect crystal, since a real one's defects can outnumber so few carriers."]}, "run_times": {"this_property": ["r²SCAN single point, 2 runs (9 atoms): 7 s (36 k-points) and 11 s (225 k-points) on 4 vCPUs (AMD EPYC).", "r²SCAN single point with band energies, 4 runs (9 atoms, 98 k-points): from 10 s (bands at 14 k-points) to 19 s (bands at 72 k-points) on 4 vCPUs (AMD EPYC), summing to 56 s.", "r²SCAN+SOC single point with band energies, 5 runs (9 atoms, 98 k-points): from 12 s (bands at 4 k-points) to 34 s (bands at 97 k-points) on 16 vCPUs (AMD EPYC), summing to 1.7 min.", "Gaussian-process model of a hybrid's correction to the bands, 4 runs: 1 to 2 s each on 4 vCPUs (Intel Xeon), summing to 6 s.", "HSE06+SOC single point with band energies, 3 runs (9 atoms, 16 k-points, light settings): from 2.2 min (bands at 12 k-points) to 3.4 min (bands at 18 k-points) on 16 vCPUs (AMD EPYC), summing to 8.2 min.", "r²SCAN+SOC single point with band energies, 14 runs (9 atoms, 98 k-points): from 67 s (bands at 98 k-points) to 90 s (bands at 97 k-points) on 16 vCPUs (Intel Xeon), summing to 18 min.", "BoltzTraP2, band interpolation and Boltzmann transport, 4 runs (9 atoms, 9 bands): from 40 s (779 irreducible k-points) to 71 s (1,543 irreducible k-points) on 4 vCPUs (Intel Xeon), summing to 3.7 min.", "Together these used 7.9 vCPU-hours."]}}